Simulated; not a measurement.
{"formula": "Rh2CuSn", "space_group": "Fm-3m", "property": "relaxed structure and ground state", "method": {"name": "revPBE+D3", "program": "dft", "in_general": "The crystal is relaxed with density functional theory in a plane-wave PAW code, using revPBE+D3, with spin. That is revPBE, a GGA functional, with the D3(BJ) correction for dispersion forces. DFT starts from a learned potential's guess (PET-MAD or PET-OMat) where that lies near the starting structure, and from the starting structure too where the guess goes far. A few collinear magnetic orders are tried wherever a moment survives, and the relaxation keeps the starting symmetry unless such an order lowers it. All this is at 0 K, for perfectly ordered crystals, without zero-point energy, spin–orbit coupling or a Hubbard U."}, "values": {"volume_Å3_per_atom": 14.24, "density_g_per_cm3": 11.32, "formation_energy_eV_per_atom": -0.387, "band_gap_eV": 0.0, "magnetic_order": "none"}, "structure": {"cell": {"a": 6.107}, "sites": [["Rh", "8c", 0.25, 0.25, 0.25], ["Cu", "4a", 0, 0, 0], ["Sn", "4b", 0.5, 0.5, 0.5]], "relaxed_in": "revPBE+D3", "starting_structure": "a measured one from the Crystallography Open Database", "before_relaxation": {"space_group": "Fm-3m", "cell": {"a": 6.146}, "sites": [["Rh", "8c", 0.25, 0.25, 0.25], ["Cu", "4a", 0, 0, 0], ["Sn", "4b", 0.5, 0.5, 0.5]]}}, "measured": ["Measured at an unlisted temperature: a = 6.146 Å (Suits, Solid State Communications 18, 423, 1976; COD 1525353). The relaxed volume is 1.9% smaller."], "notes_on_the_results": {"notes": ["Relaxed Rh₂CuSn: space group Fm-3m, 4 atoms in the primitive cell, 14.24 Å³ per atom, 11.32 g/cm³", "Neighbours: Rh has 4 Cu at 2.64 Å, 4 Sn at 2.64 Å and 6 Rh at 3.05 Å. Cu has 8 Rh at 2.64 Å and 6 Sn at 3.05 Å. Sn has 8 Rh at 2.64 Å and 6 Cu at 3.05 Å.", "Formation energy: −0.387 eV per atom, from fcc Rh (space group Fm-3m), fcc Cu (space group Fm-3m) and white Sn (space group I4_1/amd; revPBE+D3 puts this form 96 meV per atom lower than grey Sn).", "Magnetism: no moments. No lower state came from starting with parallel spins.", "Band gap (revPBE+D3): none, so it is a metal. The density of states at the Fermi level, averaged over about 0.1 eV, is 0.40 per eV per atom."]}, "run_times": {"this_calculation": ["revPBE+D3 single point, 4 runs (4 atoms): from 4 s (6×6×6 k-mesh, spin-polarised) to 5 s (8×8×8 k-mesh, spin-polarised, light settings) on 4 vCPUs (Intel Xeon), summing to 19 s.", "revPBE+D3 relaxation, 2 runs (4 atoms): 5 s (9×9×9 k-mesh, 5 steps) and 12 s (16×16×16 k-mesh, 4 steps) on 4 vCPUs (Intel Xeon).", "revPBE+D3 single point with band energies (4 atoms, 9×9×9 k-mesh, bands at 132 k-points): 6 s on 4 vCPUs (Intel Xeon).", "s-dftd3, D3 dispersion energies at several volumes (4 atoms): 1 s on 4 vCPUs (Intel Xeon).", "Together these used 2.9 vCPU-minutes."]}}